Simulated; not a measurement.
{"formula": "Ra3Sc2AmO9", "space_group": "P-3m1", "property": "refractive index and optical absorption", "method": {"name": "r²SCAN by independent particles, moved to HSE06's gap, without excitons, local fields, phonons or spin–orbit coupling", "program": "dft", "known_error": "We have no test on magnets, and in our tests on 54 other crystals with direct gaps over 1.2 eV, it missed the refractive index measured below the gap by 3% on average."}, "notes": ["Spin–orbit coupling, which is left out, splits a partly filled f shell, and may change the gap and this spectrum markedly.", "The onsets share the error of HSE06's gap. We have no test on such magnets, and in our tests on four magnetic dioxides of actinides HSE06 missed the measured gap by 0.3 eV on average.", "Coordinates of k are in the reciprocal axes of the conventional cell.", "The remaining notes are on the crystal's structure and ground state.", "Nearly all the compounds of Am and Ra from which the hull is built are copies of like elements' compounds, so a missing competing phase is likelier than usual.", "A partly filled 5f shell has several states in r²SCAN, and a calculation can end in one that is up to 0.1 eV per atom above the lowest, with another gap and another ranking of the magnetic orders. In our tests against measurement, r²SCAN bound trivalent americium too weakly, by about 0.8 eV for each Am atom, and tetravalent by 0.4. So it can make americium divalent where it really isn't.", "r²SCAN puts the filled 5f levels of americium too high and the empty ones too low, so the real gap may be much wider than r²SCAN's, as it was by 1.5 to 2 eV in our tests of three dioxides.", "The ground state's two gaps alone don't show whether spin–orbit coupling has inverted the bands.", "r²SCAN can choose the wrong magnetic order, or give one to a crystal that really has none."], "caution": "Some of these results are doubtful; see the notes after them.", "values": {"refractive_index_at_long_wavelengths": 2.22, "electronic_permittivity": 4.91, "refractive_index_at_589_nm": 2.28, "refractive_index_at_589_nm_by_polarisation": {"across c": 2.26, "along c": 2.31}, "birefringence_at_long_wavelengths": 0.065, "birefringence_at_589_nm": 0.294, "abbe_number": null, "onset_of_direct_absorption_at_1_per_μm_eV": 1.74, "onset_above_band_gap_eV": 0.1, "onset_of_direct_absorption_at_10_per_μm_eV": 2.56, "direct_absorption_at_589_nm_per_μm": 2.6, "efficiency_of_an_ideal_solar_cell_0.5_μm_thick_by_direct_absorption_percent": 25.5}, "structure": {"cell": {"a": 5.993, "c": 7.382}, "sites": [["Ra", "1a", 0, 0, 0], ["Ra", "2d", "1/3", "2/3", 0.325], ["Sc", "2d", "1/3", "2/3", 0.8516], ["Am", "1b", 0, 0, 0.5], ["O", "3e", 0.5, 0, 0], ["O", "6i", 0.1634, 0.8366, 0.662]], "relaxed_in": "r²SCAN", "starting_structure": "a guess, made by putting other elements into another crystal's structure, with its cell estimated from like compounds, by learned potentials and a fit to DFT's volumes"}, "ground_state": {"method": "r²SCAN", "program": "dft", "energy_above_hull_meV_per_atom": 0, "magnetic_order": "ferromagnetic", "kind_of_order_is_decided_in_this_method": false}, "notes_on_the_results": {"notes": ["Every transition is moved up by 1.27 eV, which makes the least direct gap 1.66 eV, as in HSE06. That is also its band gap, to within 0.02 eV.", "The transition across r²SCAN's least direct gap, at a point near k = (0, 0, 0.33), is forbidden or nearly so: its Kane energy 2|p|²/m is under 0.01 eV. No transition at that point up to 3.0 eV higher has a mean Kane energy of 1 eV.", "Some polarisation reaches 1 per μm at 1.70 eV, and at 1.92 eV all of them do, a spread of 0.22 eV. By axis, it is first reached at 1.72 eV across c and 1.91 eV along c. In between, the strongest absorption falls back to 1.3 per μm, at 1.78 eV.", "Up to 9 eV, the mean ε₂, smoothed by 0.1 eV, has 5 peaks, of which the lowest in energy and the most prominent are 0.89 at 2.0 eV, 1.4 at 2.6 eV, 3.9 at 6.6 eV and 3.7 at 7.9 eV.", "Light of 589 nm lies above the direct gap, so the index there is the real part of a complex one, which we haven't tested and which can change fast with the wavelength. The mean index doesn't rise from 656 nm to 486, where it is 2.47 and 2.41, so it has no Abbe number.", "Sunlight (AM1.5G) offers 24.3 mA/cm² above the band gap of 1.64 eV, of which a film 500 nm thick on a mirror, with no reflection at its front, absorbs 20.6. With only the radiative loss of a perfect absorber with that gap, a film's efficiency would be 25.5%. That is as uncertain as the absorption near the edge.", "The shift exceeds the gap that it corrects, so the strength of the absorption near the edge is uncertain. Where that absorption is strong, the index is uncertain too, even at long wavelengths. In a magnet one shift for all transitions is crude, and those within an ion's own shell, which colour many such crystals, are missing. Its magnetic order, with its orbitals, has less symmetry than the given structure, and so adds to any difference between polarisations. Domains, or warmth, would average that part out. With Am, spin–orbit coupling could lower the edge by anything from almost nothing to about 1.2 eV, and no value from this spectrum is corrected for that. If p, d or f levels of Am form a band edge, spin–orbit coupling mixes them, which can brighten a weak or forbidden transition, though not one that parity forbids, and can shrink the spread between polarisations. r²SCAN misplaces the f levels of Am, so the transitions from or to them are unreliable.", "The order of its spins splits polarisations that the given structure makes alike, so the spread of the onsets is unsure, and the birefringence may owe something to that order.", "The remaining notes are on the crystal's structure and ground state.", "The ground state's moments on americium are the spins alone, without the orbital moments that spin–orbit coupling brings. The real moments on americium, and their order, may be quite different, or they may vanish.", "The magnetic order is undecided, since an order that lay near or below parallel spins in rougher runs has no final run on this structure.", "A distortion to a lower symmetry shifts atoms by up to 0.03 Å, which is averaged out in the structure that is given."]}, "run_times": {"this_property": ["HSE06 single point with band energies (15 atoms, 36 k-points, bands at 3 k-points, spin-polarised): 8.2 min on 32 vCPUs (Intel Xeon).", "PBEsol+U single point, 4 runs (15 atoms, 16 k-points, spin-polarised): 20 to 30 s each on 4 vCPUs (Intel Xeon), summing to 95 s.", "PBEsol+U search for the lowest filling of the orbitals (15 atoms, 16 k-points, spin-polarised, light settings): 4.1 min on 4 vCPUs (Intel Xeon).", "HSE06 single point (15 atoms, 36 k-points, spin-polarised): 6.0 min on 16 vCPUs (Intel Xeon).", "r²SCAN single point with independent-particle optics, 2 runs (15 atoms, 160 k-points, spin-polarised): 90 s (1 k-point for the optics, 55 empty bands) and 14 min (86 empty bands, k·p interpolation between the k-points) on 16 vCPUs (Intel Xeon).", "Together these used 11 vCPU-hours."]}}